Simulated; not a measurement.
{"formula": "Pd2HfAl", "space_group": "Fm-3m", "property": "the elastic constants, and the bulk, shear and Young's moduli, in HSE06", "method": {"name": "small strains in HSE06, starting from the crystal as relaxed in HSE06", "program": "dft", "run_in": "HSE06", "as_run": ["There are no elastic constants in HSE06. A strained cell's energy doesn't fit a stress that is linear in the strain, as happens near an instability. That was in r²SCAN at HSE06's lattice, where the cells are first relaxed, so none was run in HSE06."], "in_general": "The crystal is relaxed in HSE06, with D3 dispersion if its ground state is in HSE06+D3 or has layers, chains or molecules, and strained slightly along each independent direction, in its magnetic order. Each cell's atoms are relaxed on a coarse k-mesh, and r²SCAN's change of stress on a fine one corrects for that, except in magnetic, correlated or nearly gapless insulators. The moduli are Hill's means at 0 K. The DFT code relaxes the crystal and each strained cell's atoms, and gives the stresses. Our own scripts combine them and fit the constants."}, "values": {"bulk_modulus_in_HSE06_in_GPa": null, "shear_modulus_in_HSE06_in_GPa": null, "Young's_modulus_in_HSE06_in_GPa": null}, "structure": {"cell": {"a": 6.393}, "sites": [["Pd", "8c", 0.25, 0.25, 0.25], ["Hf", "4a", 0, 0, 0], ["Al", "4b", 0.5, 0.5, 0.5]], "relaxed_in": "HSE06", "starting_structure": "a calculated one from the Materials Project"}, "notes_on_the_results": {"notes": ["There are no elastic constants in HSE06. A strained cell's energy doesn't fit a stress that is linear in the strain, as happens near an instability. That was in r²SCAN at HSE06's lattice, where the cells are first relaxed, so none was run in HSE06."]}, "run_times": {"this_calculation": ["r²SCAN relaxation in a fixed cell for the elastic constants (4 atoms, 16×16×16 k-mesh, 1 step): 15 s on 4 vCPUs (Intel Xeon).", "r²SCAN relaxation in a fixed cell for the elastic constants, 2 runs (4 atoms, 16×16×16 k-mesh): 59 s (5 steps) and 71 s (4 steps) on 16 vCPUs.", "Together these used 36 vCPU-minutes."]}}